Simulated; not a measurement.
{"material": "amorphous SiO₂/largely crystalline HfO₂ with an oxide layer of 75% Ga and 25% W", "family": "dipole layers between amorphous silica and largely crystalline hafnia", "design": {"dopant": "W", "codopant": "Ga", "share": 75}, "added_cations_1e14_per_cm2": {"Ga": 5.44, "W": 1.81}, "method": "Learned potentials made this structure. NEP89 quenched the two films, and PET-MAD relaxed them, and then, with every mass set to 25 u, melted the middle of the stack at 5000 K, held it at 3200 K for 4.5 ps, cooled it to 1400 K in 9 ps and then to 100 K, and relaxed it. r²SCAN at 500 eV (PAW, Γ point, dipole correction) then relaxed it for up to 12 steps, towards 0.12 eV/Å. Atoms tagged 0 stayed where the potentials put them, and those tagged 2 moved as one body. The undoped stacks' and crystalline oxides' values were calculated beforehand in the DFT code, with the same PAW files. A threshold shift is the vacuum step of a blank, which is the same stack with a layer of HfO₂, less this stack's.", "check_against_measurements": "This method missed its check: for six elements, differences between mean shifts were 0.32 V off, where 0.25 was allowed and predicting no change gives 0.44. That supports a large change's direction, and not its size. The other quantities are unchecked. No measured shift was compared for Ga. No measured shift was compared for W.", "limits": "There is no silicon channel, gate metal or fixed charge, and the layer was put at the interface by hand. The potentials have no explicit long-range electrostatics. PET-MAD's energies favour large dipoles more than r²SCAN's do, so it probably exaggerates differences between layers. The slab's free faces can set its gap. The melt's height is fixed by an assumed volume for each oxide, which the added thickness mostly repeats.", "note": "This is one small glass. Its step scatters from glass to glass by 0.6 to 1.2 V, depending on the layer, so only the mean of many is a prediction. A state's shares are as the DFT code divides it among the atoms, and another division would give other shares.", "zero_of_the_shifts": "The blank only adds HfO₂ to HfO₂, which should shift nothing, yet its vacuum step lies 0.26 ± 0.05 V from that of the stack with no layer, for an unknown cause. So the zero of these shifts is unsure by about that much, and those from the blank were mostly more negative than the measured ones.", "threshold_shift_of_all_cells_V": {"mean": 0.185, "standard_error": 0.071, "cells": 127, "mean_from_the_stack_with_no_layer": 0.453}, "r2SCAN": {"vacuum_step_hafnia_less_silica_eV": -1.725, "slab_gap_eV": 3.228, "highest_filled_state_shares": {"O": 0.95, "Si": 0.0, "Hf": 0.05, "W": 0.0, "Ga": 0.0}, "lowest_empty_state_shares": {"O": 0.38, "Si": 0.0, "Hf": 0.07, "W": 0.53, "Ga": 0.01}, "threshold_shift_V": 0.435, "largest_force_left_eV_per_angstrom": 0.084, "dopants": {"Ga": {"effective_coordination_number": 4.22, "oxygen_bond_angstrom": 1.89, "share_of_its_oxygens_on_Si": 0.14, "share_of_its_oxygens_on_Hf": 0.86}, "W": {"effective_coordination_number": 4.76, "oxygen_bond_angstrom": 1.866, "share_of_its_oxygens_on_Si": 0.0, "share_of_its_oxygens_on_Hf": 0.91}}, "Si_O_Si_bridges": 46, "oxygens_on_one_Si": 4, "O_O_bonds": 0}, "structure_from_the_learned_potentials": {"cell_angstrom": [10.5, 10.5, 29.0], "elements": "O Si O Si O O O Si Si Si Si O O O O O O O Si O O O O O O O O Si Si O O O Si Si Si Si O O O O O Si O Si Si O O Si O O O Si Si Si O O Si O O O O O O O O O O Si Si O O Si O O O Hf Hf O O O O Hf Hf O O Hf O O O Hf Hf O Hf O O O O O O Hf Hf Hf O Hf Hf O O O O O O O O O Hf Hf Hf O O O O Hf Hf O O O Hf O O Hf O Hf Hf O Hf O O O O Hf O O O O O O O O O O O O W O O Ga O Ga Ga O O W O Ga Ga O Ga", "tags": "00011100100010000111001100100010110000110000111000011111110011111011111012211122112222122111112111222211121111111112222122222211112121212212222211111111111111111111111", "positions_angstrom": [[5.39, 8.342, 5.706], [2.246, 3.444, 5.79], [2.34, 6.485, 7.774], [2.298, 8.927, 11.386], [9.206, 5.204, 10.596], [6.129, 9.068, 12.527], [1.194, 2.421, 5.072], [0.856, 8.887, 6.289], [7.946, 4.427, 9.935], [4.861, 2.137, 6.405], [2.404, 6.354, 6.145], [0.125, 1.775, 7.398], [8.82, 9.428, 12.671], [1.341, 10.381, 5.851], [5.27, 7.155, 8.022], [6.27, 3.005, 6.417], [5.158, 4.375, 8.265], [3.448, 3.671, 10.113], [1.462, 1.246, 11.095], [7.696, 7.003, 12.831], [3.773, 2.955, 5.498], [7.704, 4.504, 8.3], [5.233, 6.596, 12.176], [3.275, 4.396, 12.834], [3.962, 6.274, 5.776], [1.108, 8.76, 7.886], [2.398, 8.052, 10.027], [6.443, 4.4, 7.269], [5.823, 9.786, 6.32], [7.312, 9.922, 5.731], [9.655, 9.35, 10.161], [1.628, 7.661, 5.55], [6.643, 5.815, 12.314], [7.025, 1.763, 10.707], [0.986, 2.712, 8.378], [5.941, 8.342, 8.877], [6.418, 5.698, 6.277], [5.719, 9.681, 7.949], [2.496, 0.013, 11.111], [0.829, 8.722, 12.049], [4.353, 1.982, 7.956], [0.433, 1.247, 5.894], [5.031, 0.62, 5.846], [8.786, 10.09, 6.284], [10.065, 9.671, 11.689], [5.12, 8.451, 10.243], [3.518, 8.495, 12.327], [1.553, 7.498, 8.788], [9.752, 8.802, 6.021], [9.444, 0.815, 5.432], [1.853, 4.984, 5.455], [2.578, 3.941, 11.461], [0.192, 5.184, 10.01], [5.0, 8.144, 11.823], [0.046, 0.73, 11.7], [1.943, 2.51, 11.989], [7.526, 8.588, 13.181], [5.643, 2.334, 10.089], [0.121, 3.906, 9.025], [8.699, 10.322, 7.899], [7.526, 8.303, 9.18], [6.784, 5.148, 10.819], [6.88, 1.689, 12.29], [0.318, 6.622, 9.311], [1.464, 1.753, 9.568], [2.088, 3.343, 7.389], [1.39, 4.976, 11.076], [8.329, 9.723, 9.332], [4.61, 3.098, 9.126], [8.145, 2.854, 10.269], [7.441, 0.303, 10.144], [5.295, 6.881, 6.42], [0.402, 7.474, 20.305], [7.839, 0.518, 23.924], [7.511, 9.268, 22.11], [4.859, 5.699, 19.759], [3.09, 3.301, 14.486], [3.616, 9.004, 17.04], [10.28, 0.523, 23.873], [4.982, 9.274, 21.914], [4.809, 0.006, 15.35], [2.514, 4.324, 17.638], [1.148, 4.018, 22.399], [2.588, 4.016, 23.925], [5.029, 7.522, 23.872], [8.984, 5.768, 23.499], [4.803, 2.077, 17.504], [7.839, 4.018, 23.928], [2.261, 2.268, 22.111], [0.193, 2.001, 16.508], [7.685, 0.331, 18.717], [6.269, 7.394, 20.174], [5.816, 8.904, 16.289], [6.197, 0.622, 20.185], [2.589, 0.517, 23.925], [6.208, 5.283, 18.342], [6.02, 9.358, 18.358], [8.974, 0.57, 20.267], [7.511, 2.269, 22.112], [3.733, 5.767, 23.5], [3.734, 9.266, 23.499], [6.398, 4.019, 22.4], [1.381, 2.449, 18.345], [10.387, 5.592, 19.733], [10.307, 9.358, 19.837], [2.261, 9.268, 22.111], [0.938, 4.009, 20.332], [3.639, 7.687, 19.805], [6.823, 7.313, 17.019], [9.035, 3.865, 19.591], [2.626, 1.286, 14.573], [5.97, 4.017, 20.381], [7.169, 0.186, 16.703], [8.612, 8.916, 18.828], [5.109, 2.377, 19.483], [1.147, 0.518, 22.4], [8.985, 2.268, 23.501], [10.28, 4.023, 23.869], [10.234, 2.275, 21.915], [9.365, 3.613, 16.985], [7.839, 7.518, 23.924], [1.148, 7.518, 22.397], [8.984, 9.268, 23.5], [2.588, 7.516, 23.923], [10.232, 9.277, 21.913], [10.232, 5.777, 21.914], [4.752, 9.36, 19.843], [3.704, 3.956, 19.248], [1.019, 0.558, 20.246], [5.431, 5.791, 16.394], [2.261, 5.766, 22.11], [10.243, 2.239, 19.791], [6.398, 7.518, 22.399], [3.721, 0.574, 19.506], [6.398, 0.517, 22.398], [9.91, 0.879, 15.124], [7.511, 5.767, 22.113], [10.28, 7.523, 23.87], [3.876, 6.184, 17.821], [3.734, 2.267, 23.501], [4.983, 2.274, 21.916], [5.029, 4.022, 23.872], [5.029, 0.519, 23.871], [4.982, 5.776, 21.915], [8.69, 5.974, 18.532], [9.586, 1.184, 18.022], [3.801, 4.51, 15.991], [2.159, 9.064, 14.639], [1.712, 0.481, 16.821], [4.929, 2.627, 14.515], [1.542, 3.458, 15.912], [1.442, 9.135, 18.61], [7.913, 4.189, 17.891], [1.359, 5.893, 18.237], [6.648, 4.673, 13.43], [8.208, 0.365, 15.138], [7.135, 2.571, 18.433], [6.529, 2.89, 13.568], [7.47, 7.432, 18.71], [5.093, 7.348, 15.265], [7.074, 4.486, 16.277], [2.916, 10.26, 15.56], [7.278, 1.967, 14.989], [5.708, 1.641, 15.988], [2.615, 7.669, 18.202], [7.448, 9.145, 14.733], [2.099, 0.528, 18.665]]}, "structure_after_r2SCAN": {"cell_angstrom": [10.5, 10.5, 29.0], "elements": "O Si O Si O O O Si Si Si Si O O O O O O O Si O O O O O O O O Si Si O O O Si Si Si Si O O O O O Si O Si Si O O Si O O O Si Si Si O O Si O O O O O O O O O O Si Si O O Si O O O Hf Hf O O O O Hf Hf O O Hf O O O Hf Hf O Hf O O O O O O Hf Hf Hf O Hf Hf O O O O O O O O O Hf Hf Hf O O O O Hf Hf O O O Hf O O Hf O Hf Hf O Hf O O O O Hf O O O O O O O O O O O O W O O Ga O Ga Ga O O W O Ga Ga O Ga", "tags": "00011100100010000111001100100010110000110000111000011111110011111011111012211122112222122111112111222211121111111112222122222211112121212212222211111111111111111111111", "positions_angstrom": [[5.39, 8.342, 5.706], [2.246, 3.444, 5.79], [2.34, 6.485, 7.774], [2.375, 8.881, 11.359], [9.232, 5.161, 10.617], [6.21, 8.928, 12.618], [1.194, 2.421, 5.072], [0.856, 8.887, 6.289], [7.992, 4.37, 9.923], [4.861, 2.137, 6.405], [2.404, 6.354, 6.145], [0.125, 1.775, 7.398], [8.895, 9.3, 12.652], [1.341, 10.381, 5.851], [5.27, 7.155, 8.022], [6.27, 3.005, 6.417], [5.158, 4.375, 8.265], [3.508, 3.61, 10.176], [1.486, 1.182, 11.062], [7.781, 6.854, 12.803], [3.773, 2.955, 5.498], [7.704, 4.504, 8.3], [5.293, 6.491, 12.195], [3.343, 4.225, 12.913], [3.962, 6.274, 5.776], [1.108, 8.76, 7.886], [2.467, 8.033, 9.987], [6.443, 4.4, 7.269], [5.823, 9.786, 6.32], [7.312, 9.922, 5.731], [9.68, 9.259, 10.129], [1.628, 7.661, 5.55], [6.694, 5.682, 12.332], [7.093, 1.718, 10.666], [0.986, 2.712, 8.378], [5.941, 8.342, 8.877], [6.418, 5.698, 6.277], [5.719, 9.681, 7.949], [2.546, -0.032, 11.078], [0.904, 8.658, 12.018], [4.353, 1.982, 7.956], [0.433, 1.247, 5.894], [5.031, 0.62, 5.846], [8.786, 10.09, 6.284], [10.119, 9.574, 11.648], [5.204, 8.413, 10.288], [3.587, 8.438, 12.307], [1.553, 7.498, 8.788], [9.752, 8.802, 6.021], [9.444, 0.815, 5.432], [1.853, 4.984, 5.455], [2.616, 3.844, 11.522], [0.232, 5.149, 10.055], [5.079, 8.05, 11.856], [0.074, 0.639, 11.655], [1.955, 2.413, 11.996], [7.634, 8.425, 13.194], [5.721, 2.306, 10.045], [0.121, 3.906, 9.025], [8.699, 10.322, 7.899], [7.539, 8.265, 9.119], [6.813, 5.016, 10.842], [6.977, 1.64, 12.248], [0.365, 6.603, 9.383], [1.479, 1.739, 9.554], [2.088, 3.343, 7.389], [1.426, 4.884, 11.122], [8.352, 9.669, 9.312], [4.647, 3.081, 9.134], [8.226, 2.789, 10.206], [7.47, 0.235, 10.141], [5.295, 6.881, 6.42], [0.701, 7.187, 20.383], [8.15, 0.228, 24.004], [7.821, 8.978, 22.19], [5.171, 5.412, 19.839], [3.319, 3.096, 14.563], [3.93, 8.775, 17.116], [10.59, 0.233, 23.953], [5.293, 8.984, 21.994], [5.093, -0.239, 15.384], [2.785, 4.039, 17.731], [1.459, 3.728, 22.479], [2.898, 3.727, 24.005], [5.34, 7.232, 23.952], [9.295, 5.478, 23.579], [5.101, 1.769, 17.574], [8.149, 3.728, 24.008], [2.572, 1.978, 22.191], [0.479, 1.704, 16.573], [7.989, 0.032, 18.78], [6.591, 7.106, 20.246], [6.079, 8.652, 16.366], [6.509, 0.336, 20.267], [2.899, 0.227, 24.005], [6.514, 5.008, 18.421], [6.334, 9.095, 18.435], [9.279, 0.273, 20.329], [7.822, 1.979, 22.192], [4.044, 5.477, 23.58], [4.045, 8.976, 23.579], [6.709, 3.729, 22.48], [1.667, 2.185, 18.43], [10.683, 5.306, 19.805], [10.61, 9.06, 19.908], [2.571, 8.978, 22.191], [1.23, 3.729, 20.413], [3.952, 7.434, 19.893], [7.088, 7.051, 17.099], [9.335, 3.573, 19.641], [2.879, 1.062, 14.654], [6.27, 3.731, 20.46], [7.458, -0.052, 16.755], [8.92, 8.616, 18.892], [5.415, 2.099, 19.55], [1.458, 0.228, 22.48], [9.295, 1.978, 23.581], [10.59, 3.733, 23.949], [10.544, 1.985, 21.995], [9.627, 3.31, 17.023], [8.15, 7.228, 24.004], [1.459, 7.228, 22.477], [9.295, 8.978, 23.58], [2.899, 7.226, 24.003], [10.543, 8.987, 21.993], [10.543, 5.487, 21.994], [5.073, 9.098, 19.926], [4.019, 3.674, 19.31], [1.326, 0.268, 20.323], [5.702, 5.529, 16.468], [2.572, 5.477, 22.19], [10.536, 1.962, 19.873], [6.709, 7.228, 22.479], [4.021, 0.299, 19.604], [6.708, 0.227, 22.478], [10.167, 0.612, 15.193], [7.822, 5.477, 22.193], [10.59, 7.233, 23.95], [4.173, 5.93, 17.915], [4.044, 1.977, 23.581], [5.294, 1.984, 21.996], [5.339, 3.732, 23.952], [5.34, 0.23, 23.951], [5.293, 5.487, 21.995], [8.996, 5.681, 18.577], [9.886, 0.902, 18.094], [4.069, 4.24, 16.1], [2.445, 8.82, 14.728], [2.02, 0.226, 16.916], [5.161, 2.424, 14.588], [1.807, 3.196, 16.003], [1.753, 8.854, 18.687], [8.194, 3.901, 17.938], [1.646, 5.601, 18.327], [6.729, 4.542, 13.462], [8.461, 0.113, 15.172], [7.436, 2.296, 18.508], [6.732, 2.74, 13.619], [7.78, 7.13, 18.772], [5.37, 7.085, 15.348], [7.316, 4.176, 16.339], [3.209, 10.031, 15.623], [7.52, 1.7, 14.954], [5.985, 1.402, 16.024], [2.949, 7.428, 18.275], [7.655, 8.907, 14.77], [2.404, 0.257, 18.754]]}, "run_times": ["melt and quench of 2 cells with the learned potential PET-MAD, 64 runs (167 atoms): 2,090 to 6,713 s each on 4 vCPUs (AMD EPYC, Intel Xeon).", "r²SCAN relaxation, 127 runs (167 atoms): 114 to 1,337 s each on 16 vCPUs (AMD EPYC, Intel Xeon).", "HSE06 single point, 4 runs (167 atoms): 432 to 1,443 s each on 16 vCPUs (AMD EPYC, Intel Xeon)."]}